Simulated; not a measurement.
{"formula": "HgRh2Se4", "space_group": "Fd-3m", "property": "point defect", "of": {"defect": "interstitial H"}, "method": {"name": "DD-RSH-CAM supercell at one k-point, with the atoms held where r²SCAN left them after a search in PBEsol, and corrected for its size", "program": "VASP 6.6.1, with our DFT code for the band gap and the permittivities, our DFT code for the step to the valence-band top, and pydefect 0.10.1 for the correction", "known_error": "Hydrogen's levels were 0.13 eV from measured ones on average in eight semiconductors. Any check of this hybrid's levels against measurement, here or in the notes, used r²SCAN's step from the supercell's highest filled level to the valence-band top. None was repeated with the hybrid's own step, which is used here. That step is calculated in our DFT code, and is taken to be the same in VASP."}, "notes": ["Only its likeliest places were calculated, so a lower one may have been missed. Only the nearest neighbours are listed, so longer bonds may be left out."], "caution": "Some of these results are doubtful; see the notes after them.", "structure": {"origin_choice": 2, "cell": {"a": 10.717}, "sites": [["Hg", "8a", 0.125, 0.125, 0.125], ["Rh", "16d", 0.5, 0.5, 0.5], ["Se", "32e", 0.268, 0.268, 0.268]], "relaxed_in": "r²SCAN", "starting_structure": "a calculated one, made by putting other elements into a structure from the Materials Project or the Crystallography Open Database and relaxing it with the learned potential PET-OMat"}, "values": {"host_band_gap_eV": 0.93, "stable_charges": [1, 0], "transition_levels": [{"charges": "+1/0", "above_valence_band_eV": null, "below_conduction_band_eV": null}]}, "ground_state": {"method": "r²SCAN", "program": "our DFT code", "energy_above_hull_meV_per_atom": 2, "magnetic_order": "none"}, "notes_on_the_results": {"notes": ["Those differ slightly, which adds to the error of any difference between the runs, and can by itself fail a check.", "Charges from +1 to −1 were calculated, in a supercell of 56 atoms whose images lie 10.7 Å apart. There, at one mean-value k-point, away from Γ, VASP relaxed ten defect structures with PBEsol, and then, with r²SCAN, the best at each charge that the defect held. A relaxation stops, often at its first step in the second functional, once it is predicted to gain under 4 meV more in the first or 8 meV in the second, and that gain is counted. One that runs out of steps may have up to 50 meV left. The size correction (after Kumagai and Oba) uses a static permittivity of 19.0, from our DFT code's perturbation theory with r²SCAN. That functional gives this crystal a direct gap of only 0.50 eV, so the permittivity is a rough one, from a coarse k-mesh that avoids the points of high symmetry.", "VASP then ran DD-RSH-CAM on three of the defect's structures and on the perfect cell, with the atoms held. Those are the states that were stable in r²SCAN or might become so, and the hybrid hasn't tested any other charge. The valence-band top is the perfect cell's highest level, moved by DD-RSH-CAM's own step from its k-point to the true top, and the gap of 0.9 eV is DD-RSH-CAM's by our DFT code. These values leave out spin–orbit coupling, which narrows the ground state's gap by 0.09 eV. The step from the perfect cell's highest filled level to the valence-band top is 0.04 eV, by two DD-RSH-CAM runs in our DFT code on r²SCAN's structures: the perfect supercell at its one k-point, and the crystal's own cell on a k-mesh. Having only one k-point shifts that level, usually downwards through the exact exchange, and counting the step from it cancels that error. DD-RSH-CAM's share of exact exchange falls from 100% at short range to 6% at long range, which is the inverse of the crystal's electronic permittivity, and is half way between at 0.4 Å. Where a band edge is made of d levels whose shell isn't full, DD-RSH-CAM's gap can be far too wide: by 1 to 3 eV in the monoxides from MnO to NiO (Liu et al., 2020, J. Phys.: Condens. Matter 32, 015502). In our tests it is 0.7 eV too wide in TiO₂, whose shell is empty, and in LiCoO₂, whose cobalt has no moment, it is 6.5 eV where HSE06 gives 4.2.", "A carrier that is widely spread in r²SCAN isn't shown to be localised in the hybrid. In so small a cell its exchange with itself and the size correction then make its level too deep, so that isn't settled.", "As the Fermi level rises through the gap, the defect's charge goes from +1 to 0. (+1/0) isn't settled, and came out 0.80 eV above the valence-band top and 0.13 eV below the conduction-band bottom. No negative state was found to be stable in the gap (though the crossing (0/−1) lies only 0.49 eV inside the conduction band).", "Counting from the valence-band top, the study from r²SCAN's energies, in HSE06's gap of 1.0 eV, has (+1/0) shallow, about 0.011 eV from the conduction-band bottom by a hydrogen-like model.", "At a charge of +1, it has 1 Se at 1.56 Å and 1 Rh at 1.74 Å. At a charge of 0, with one unpaired electron and 44% of the atoms' spin on one Rh, it has 1 Se at 1.58 Å and 1 Rh at 1.71 Å.", "The remaining notes are on the crystal's structure and ground state.", "In r²SCAN, a gap as narrow as this crystal's is often half the real one, or less."]}, "run_times": {"this_property": ["Our DFT code, r²SCAN DFPT permittivity and Born charges with their ground state (14 atoms, 5×5×5 k-mesh, 7×7×7 k-mesh for the density and further k-points of its own for the field's response): 64 s on 16 vCPUs (Intel Xeon).", "Our DFT code, RPA@r²SCAN dielectric matrix at one q-point with its ground state (14 atoms, 1 k-point, 1,284 empty bands, 150 eV screening cutoff): 27 s on 16 vCPUs (Intel Xeon).", "Our DFT code, DD-RSH-CAM single point, 2 runs (14 atoms, 4×4×4 k-mesh): 59 to 71 s each on 16 vCPUs.", "Our DFT code, DD-RSH-CAM's screened stand-in single point with band energies (14 atoms, 4×4×4 k-mesh, bands at 2 k-points): 65 s on 16 vCPUs (AMD EPYC).", "Our DFT code, r²SCAN single point (14 atoms, 3×3×3 k-mesh): 9 s on 4 vCPUs (Intel Xeon).", "Our DFT code, HSE06 single point with band energies (14 atoms, 4×4×4 k-mesh, bands at 2 k-points): 2.0 min on 16 vCPUs (Intel Xeon).", "Our DFT code, HSE06 single point (14 atoms, 4×4×4 k-mesh): 22 s on 16 vCPUs (AMD EPYC).", "Our DFT code, r²SCAN single point with band energies (14 atoms, 4×4×4 k-mesh, bands at 4 k-points): 17 s on 4 vCPUs (Intel Xeon).", "Our DFT code, r²SCAN DFPT permittivity and Born charges with their ground state (14 atoms, 3×3×3 k-mesh): 8.6 min on 4 vCPUs (Intel Xeon).", "Our DFT code, r²SCAN DFPT Γ-point phonons with their ground state (14 atoms, 3×3×3 k-mesh): 14 min on 16 vCPUs (Intel Xeon).", "pydefect, finite-size charge corrections, 12 runs: 2 to 3 s each on 4 vCPUs, summing to 28 s.", "Our DFT code, DD-RSH-CAM single point of the perfect supercell for the step to the valence-band top (56 atoms, 1 k-point): 25 s on 16 vCPUs (Intel Xeon).", "Our DFT code, DD-RSH-CAM single point with band edges for the step to the valence-band top (14 atoms, 80 k-points): 38 s on 16 vCPUs (Intel Xeon).", "Its runs, timed or not, include those on the perfect crystal, and the semilocal search for the defect's structures."]}}